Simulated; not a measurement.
{"formula": "La3Pd3Al8", "space_group": "Immm", "property": "electric field gradients and quadrupole couplings", "method": {"name": "r²SCAN", "program": "our DFT code", "known_error": "In our tests on 74 crystals, 83 quadrupole couplings of various elements lay typically 10% from the measured ones, and within 25% four times in five, though small ones can be far off."}, "notes": ["The gradients are for atoms at rest. Vzz is the tensor's principal value of largest size. A coupling is the size of eQVzz/h, for the isotope's tabulated quadrupole moment Q (Stone, IAEA, INDC(NDS)-0833, 2021). A site's number counts its element's sites in the structure's order."], "caution": "Some of these results are doubtful; see the notes after them.", "structure": {"cell": {"a": 4.438, "b": 10.199, "c": 12.549}, "sites": [["La", "2a", 0, 0, 0], ["La", "4i", 0, 0, 0.3158], ["Pd", "2d", 0.5, 0, 0.5], ["Pd", "4h", 0, 0.22, 0.5], ["Al", "8l", 0, 0.2815, 0.1181], ["Al", "8l", 0, 0.361, 0.3322]], "relaxed_in": "r²SCAN", "starting_structure": "a calculated one from the Alexandria database"}, "values": {"sites": {"La1": {"Vzz_1e21_V_per_m2": 8.3, "asymmetry": 0.21, "isotope": "139La", "quadrupole_coupling_size_MHz": 41.3, "highest_NQR_line_MHz": 8.82}, "La2": {"Vzz_1e21_V_per_m2": 4.6, "asymmetry": 0.08, "isotope": "139La", "quadrupole_coupling_size_MHz": 22.9, "highest_NQR_line_MHz": 4.91}, "Pd1": {"Vzz_1e21_V_per_m2": -5.11, "asymmetry": 0.26, "isotope": "105Pd", "quadrupole_coupling_size_MHz": 81.6, "highest_NQR_line_MHz": 24.2}, "Pd2": {"Vzz_1e21_V_per_m2": 3.78, "asymmetry": 0.4, "isotope": "105Pd", "quadrupole_coupling_size_MHz": 60.4, "highest_NQR_line_MHz": 17.6}, "Al1": {"Vzz_1e21_V_per_m2": 1.31, "asymmetry": 0.33, "Vzz_axis": "at 57° to its shortest bond (to Pd)", "isotope": "27Al", "quadrupole_coupling_size_MHz": 4.66, "highest_NQR_line_MHz": 1.37}, "Al2": {"Vzz_1e21_V_per_m2": 1.82, "asymmetry": 0.8, "Vzz_axis": "at 88° to its shortest bond (to Pd)", "isotope": "27Al", "quadrupole_coupling_size_MHz": 6.46, "highest_NQR_line_MHz": 1.77}}}, "ground_state": {"method": "r²SCAN", "program": "our DFT code", "energy_above_hull_meV_per_atom": 68, "magnetic_order": "none"}, "notes_on_the_results": {"notes": ["By Löwdin's projections, Al1's p orbital along the axis of Vzz holds 0.71 electrons, and the two across it 0.79 each on average; Al2's p orbital along the axis of Vzz holds 0.68 electrons, and the two across it 0.77 each on average. These counts move charge from anions to cations, so they compare only between sites with like neighbours, and to about 0.03 electron. In our tests an imbalance of under 0.2 electron followed the gradient poorly.", "The gradient at Pd1 and Pd2 is what is left of large parts that cancel. In our repeats of gradients over 0.3 × 10²¹ V/m² that passed our other checks, our DFT code's and VASP's sizes differed by over a quarter at 3 of 36 sites of Pd and 12 of 55 of Pt.", "At La1, La2, Pd1 and Pd2, a coarser mesh of k-points may change the gradient by up to a quarter, or by 0.04 × 10²¹ V/m² where it is small."]}, "run_times": {"this_property": ["Our DFT code, r²SCAN single point with electric field gradients, 2 runs (14 atoms): 10 s (324 k-points) and 14 s (675 k-points) on 16 vCPUs (AMD EPYC).", "Our DFT code, r²SCAN single point (14 atoms, 324 k-points): 14 s on 16 vCPUs (AMD EPYC).", "Together these used 10 vCPU-minutes."]}}